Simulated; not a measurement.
{"formula": "ZnMnScS4", "space_group": "Imma", "property": "surface energy and work function", "of": {"face": "(0 0 1)", "terminations": ["Mn2S4, with Zn at 1.28 Å beneath it as cut", "Zn, with 2 S at 1.13 Å beneath it as cut"]}, "method": {"name": "r²SCAN on a slab", "program": "dft", "known_error": "In our r²SCAN tests on four faces of Fe and Ni, work functions were 0.25 to 1.0 eV too low, and Fe's mean surface energy matched measurement; other magnets' are untested."}, "notes": ["The slab was started in the crystal's magnetic order, and no other was tried at the face.", "The surface stress is rough: in our test on one face of a metal, it went from 0.8 to 1.9 N/m with the mesh and the thickness.", "The moments are sizes, for each element's outermost atoms, however deep those lie. Each is within a sphere whose radius is about 0.4 of its atom's shortest bond, so a change in that bond at the face changes the value by that alone.", "The cut breaks 3.7 Mn–S (2.41 Å), 3.7 Sc–S (2.55 Å) and 3.7 Zn–S (2.34 Å) bonds per nm², for the two new faces together.", "The slab's two sides differ, so its energy and stress are their means, and any pair of numbers is in the order of the terminations.", "The slab is bare and stoichiometric. A learned potential (PET-OMat) chose its cut and starting positions, from which r²SCAN relaxed it, with its middle held. A reconstruction may have been missed, and no other thickness was tried.", "The remaining notes are on the crystal's structure and ground state.", "Without a U, r²SCAN can turn an insulating sulfide or selenide with moments into a metal, as r²SCAN did GaV₄S₈ in our tests, though most such metals had no gap in HSE06 either.", "r²SCAN can give a metal moments that are too large, or that the real one lacks, and can choose the wrong order."], "caution": "Some of these results are doubtful; see the notes after them.", "structure": {"cell": {"a": 7.368, "b": 7.365, "c": 10.079}, "sites": [["Zn", "4e", 0, 0.25, 0.6268], ["Mn", "4a", 0, 0, 0], ["Sc", "4c", 0.25, 0.25, 0.25], ["S", "8h", 0, 0.0089, 0.239], ["S", "8i", 0.2316, 0.25, 0.9976]], "relaxed_in": "r²SCAN", "starting_structure": "a calculated one from the Alexandria database", "slab": {"atoms": 42, "thickness_A": 15.1, "surface_cell": {"a": 7.37, "b": 7.36, "gamma": 90.0}}}, "values": {"mean_surface_energy_J_per_m2": 0.52, "work_function_eV": [5.98, 5.62], "mean_tensile_surface_stress_averaged_over_directions_N_per_m": 1.0, "outer_atoms_move_out_from_slab_middle_A": [{"S": 0.04, "Mn": -0.24}, {"Zn": -1.66}], "moment_within_spheres_of_topmost_atoms_μB": [{"Mn": 3.62}, {"Mn": 4.05}], "their_moment_within_spheres_in_the_crystal_μB": [{"Mn": 3.77}, {"Mn": 3.77}]}, "ground_state": {"method": "r²SCAN", "program": "dft", "energy_above_hull_meV_per_atom": 50, "magnetic_order": "ferromagnetic"}, "notes_on_the_results": {"notes": ["Relaxing forms new Zn–S bonds of 2.55 Å in place of severed ones.", "It moves Zn atoms by up to 1.7 Å, so the values are of a face that has rearranged, and may no longer end as it was cut.", "Another cut of this face gives 0.57 J/m², as the mean of its two sides."]}, "run_times": {"this_property": ["The learned potential PET-OMat, first guess at the structure, which DFT may not use (14 atoms): 11 s on 4 vCPUs (AMD EPYC).", "The learned potential PET-OMat, screening and relaxations of candidate slabs, 3 runs (at most 96 atoms): from 78 s (1 face) to 3.6 min (12 faces) on 16 vCPUs, summing to 6.9 min.", "r²SCAN relaxation in a fixed cell, 5 runs (spin-polarised, cell with vacuum): from 59 s (42 atoms, 25 k-points, 7 steps) to 2.4 min (56 atoms, 15 k-points, 6 steps) on 16 vCPUs, summing to 9.8 min.", "r²SCAN single point, 9 runs (spin-polarised): from 37 s (14 atoms, 704 k-points) to 5.6 min (56 atoms, 40 k-points, cell with vacuum) on 16 vCPUs, summing to 25 min.", "Together these used 11 vCPU-hours.", "These runs were for 5 cuts of its faces together."]}}